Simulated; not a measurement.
{"material": "amorphous SiO₂/largely crystalline HfO₂ with an oxide layer of P, at 10.9×10¹⁴ cations/cm²", "family": "thinner and thicker dipole layers between amorphous silica and largely crystalline hafnia", "design": {"dopant": "P", "codopant": null, "share": 50, "cations": 12}, "added_cations_1e14_per_cm2": {"P": 10.88}, "method": "Learned potentials made this structure. NEP89 quenched the two films, and PET-MAD relaxed them, and then, with every mass set to 25 u, melted the middle of the stack at 5000 K, held it at 3200 K for 4.5 ps, cooled it to 1400 K in 9 ps and then to 100 K, and relaxed it. r²SCAN at 500 eV (PAW, Γ point, dipole correction) then relaxed it for up to 12 steps, towards 0.12 eV/Å. Atoms tagged 0 stayed where the potentials put them, and those tagged 2 moved as one body. The undoped stacks' and crystalline oxides' values were calculated beforehand in the DFT code, with the same PAW files. A threshold shift is the vacuum step of a blank, which is the same stack with a layer of HfO₂, less this stack's. In trials with P alone, at eight cations a cell, no chain of bonds joined the silica to the hafnia in 3 of 16 cells. The shift of such a cell is that of two separate faces with the oxide between them, and not of a bonded gate stack. The blank's layer has as many cations as this one. What HSE06 adds to the blank is taken from a blank with eight. No cell was tested for whether bonds still join the silica to the hafnia.", "check_against_measurements": "At this dose the method failed its check. With La, Al and Y, mean shifts from the blank were 0.37 V off, where predicting no shift gives 0.29, though the three came out in the measured order. From the stack with no layer, which wasn't the check's zero, they were 0.20 V off. The measured values were interpolated or scaled from other doses, and the other elements and quantities are unchecked at this one. No measured shift was compared for P.", "limits": "There is no silicon channel, gate metal or fixed charge, and the layer was put at the interface by hand. The potentials have no explicit long-range electrostatics. PET-MAD's energies favour large dipoles more than r²SCAN's do, so it probably exaggerates differences between layers. The slab's free faces can set its gap. The melt's height is fixed by an assumed volume for each oxide, which the added thickness mostly repeats.", "note": "This is one small glass. Its step scatters from glass to glass by 0.6 to 1.2 V, depending on the layer, so only the mean of many is a prediction. A state's shares are as the DFT code divides it among the atoms, and another division would give other shares.", "zero_of_the_shifts": "The blank only adds HfO₂ to HfO₂, which should shift nothing, yet its vacuum step lies 0.41 ± 0.05 V from that of the stack with no layer, for an unknown cause. So the zero of these shifts is unsure by about that much, and those from the blank were mostly more negative than the measured ones.", "threshold_shift_of_all_cells_V": {"mean": -1.039, "standard_error": 0.156, "cells": 119, "mean_from_the_stack_with_no_layer": -0.634}, "r2SCAN": {"vacuum_step_hafnia_less_silica_eV": -3.483, "slab_gap_eV": 1.239, "highest_filled_state_shares": {"O": 0.92, "Si": 0.07, "Hf": 0.0, "P": 0.0}, "lowest_empty_state_shares": {"O": 0.39, "Si": 0.0, "Hf": 0.61, "P": 0.0}, "threshold_shift_V": 2.435, "largest_force_left_eV_per_angstrom": 2.245, "dopants": {"P": {"effective_coordination_number": 3.74, "oxygen_bond_angstrom": 1.533, "share_of_its_oxygens_on_Si": 0.18, "share_of_its_oxygens_on_Hf": 0.37}}, "Si_O_Si_bridges": 44, "oxygens_on_one_Si": 8, "O_O_bonds": 0}, "structure_from_the_learned_potentials": {"cell_angstrom": [10.5, 10.5, 32.0], "elements": "O O Si O O Si O O O O Si Si O Si O O Si Si Si O Si O O O Si Si O O O O Si Si O O O O Si O O O O O Si O Si Si O Si O O O O Si O O O O O O O O Si O Si Si Si O O Si O O O O O Hf O O O O O O Hf Hf Hf Hf O Hf Hf O O O O O O O Hf O Hf O O O O O O Hf O Hf Hf O O Hf O Hf O O O O O Hf Hf Hf O O Hf O O O Hf O O O Hf Hf O O Hf O O O O Hf Hf O O O P O O P O O P O P P O P O P O P O O O O O O P O O O O O O P O O O O O O O O P O P", "tags": "100111001101111001110010100101000110100000010100001100010110011111110101211221212111122111112222212112211222112221221111111122221112212212112222111111111111111111111111111111111111111111", "positions_angstrom": [[10.095, 5.477, 10.697], [4.109, 6.675, 7.291], [1.584, 4.051, 7.814], [2.258, 0.267, 13.838], [7.432, 5.194, 10.9], [1.197, 5.652, 10.438], [2.352, 7.379, 5.538], [8.678, 5.124, 7.431], [3.644, 1.7, 10.127], [8.748, 3.486, 9.496], [1.629, 8.667, 6.258], [8.863, 4.409, 10.833], [2.488, 8.103, 13.833], [1.493, 8.697, 9.456], [6.79, 9.713, 12.424], [1.655, 8.47, 7.884], [7.398, 9.168, 8.347], [3.307, 9.486, 13.69], [9.256, 9.794, 10.701], [3.812, 3.451, 12.236], [3.836, 0.393, 6.116], [2.869, 3.189, 7.346], [3.553, 5.652, 13.763], [0.127, 3.354, 7.65], [3.571, 5.058, 12.227], [7.943, 5.652, 6.067], [7.91, 9.407, 5.247], [1.521, 7.223, 10.105], [6.96, 10.434, 7.427], [2.702, 9.749, 9.739], [5.672, 6.67, 7.711], [6.789, 10.482, 5.806], [5.194, 10.15, 5.566], [0.108, 9.394, 9.94], [4.117, 9.588, 12.323], [5.534, 3.272, 6.472], [2.885, 6.771, 14.697], [0.074, 8.82, 5.77], [6.182, 8.06, 8.406], [6.534, 6.389, 6.379], [7.602, 4.289, 5.195], [2.514, 9.981, 5.864], [3.943, 3.288, 6.116], [5.236, 10.181, 10.065], [9.007, 8.393, 5.973], [5.438, 10.306, 11.69], [3.984, 0.674, 7.721], [2.973, 6.073, 6.285], [8.116, 2.613, 7.098], [3.692, 1.853, 5.362], [0.911, 2.336, 10.846], [1.737, 4.599, 9.34], [9.042, 3.619, 7.945], [3.614, 4.779, 5.462], [7.008, 1.477, 5.162], [4.761, 5.656, 11.235], [8.846, 6.849, 5.42], [2.074, 5.406, 11.766], [9.137, 3.316, 12.002], [8.65, 8.45, 7.571], [5.913, 5.393, 8.679], [3.864, 0.308, 9.331], [9.228, 0.78, 11.262], [10.166, 2.058, 11.713], [4.583, 2.493, 11.183], [5.938, 4.968, 10.286], [10.023, 5.64, 17.001], [5.615, 3.381, 10.309], [7.038, 2.917, 5.932], [7.945, 9.593, 9.78], [1.665, 5.462, 7.036], [5.404, 1.377, 12.052], [0.516, 5.969, 26.832], [9.238, 2.402, 23.084], [2.898, 4.388, 22.763], [8.156, 7.71, 24.823], [5.435, 0.715, 25.018], [1.585, 6.355, 15.614], [8.2, 2.459, 26.778], [4.055, 9.565, 23.057], [0.51, 2.469, 26.837], [5.761, 9.242, 21.014], [2.946, 7.735, 22.672], [0.127, 5.862, 21.506], [5.407, 6.065, 21.128], [0.508, 9.472, 26.838], [6.908, 4.21, 26.405], [8.024, 7.627, 22.65], [9.314, 9.577, 23.0], [4.319, 7.743, 21.196], [8.262, 1.15, 18.425], [6.844, 7.54, 20.93], [8.156, 4.208, 24.82], [8.2, 9.455, 26.784], [5.435, 4.215, 25.015], [1.658, 7.72, 26.409], [0.185, 0.717, 25.021], [2.632, 0.527, 22.756], [2.906, 7.726, 24.822], [1.278, 3.778, 21.852], [0.768, 0.917, 22.115], [8.156, 0.707, 24.825], [5.435, 7.718, 25.017], [6.985, 3.56, 20.783], [5.215, 2.457, 21.472], [0.183, 7.72, 25.022], [4.32, 2.466, 25.304], [6.906, 7.71, 26.408], [3.779, 2.411, 23.134], [6.77, 5.778, 22.616], [1.656, 0.72, 26.412], [8.205, 5.954, 26.778], [9.571, 2.464, 25.307], [6.627, 2.559, 23.03], [5.759, 2.463, 26.832], [2.951, 9.471, 26.783], [5.392, 0.764, 17.295], [4.429, 9.539, 14.867], [7.974, 4.138, 22.736], [0.222, 9.368, 21.399], [10.407, 2.528, 21.148], [1.3, 1.877, 19.702], [6.177, 8.43, 16.384], [7.724, 0.715, 22.788], [2.906, 4.218, 24.819], [2.956, 5.97, 26.773], [2.954, 2.473, 26.781], [9.573, 5.964, 25.306], [1.671, 6.114, 22.768], [6.085, 0.692, 21.487], [4.153, 6.056, 23.175], [9.569, 9.467, 25.31], [6.905, 0.71, 26.409], [6.846, 9.304, 22.829], [5.762, 5.964, 26.829], [4.323, 5.967, 25.301], [9.292, 5.929, 23.235], [0.185, 4.215, 25.021], [9.343, 4.338, 21.29], [1.56, 9.172, 22.896], [1.661, 4.217, 26.407], [4.319, 9.467, 25.308], [5.758, 9.463, 26.836], [2.906, 0.724, 24.826], [0.132, 9.791, 14.453], [6.426, 3.792, 19.328], [9.581, 7.625, 21.343], [9.072, 10.064, 16.487], [4.447, 10.467, 18.047], [7.393, 9.716, 19.719], [7.483, 3.499, 18.175], [9.457, 9.203, 15.392], [2.042, 10.029, 20.363], [0.835, 0.686, 14.292], [0.434, 6.699, 16.623], [1.471, 7.62, 20.568], [7.752, 8.531, 12.869], [5.327, 2.754, 19.327], [1.758, 6.703, 19.265], [9.372, 2.647, 16.727], [8.547, 0.139, 19.605], [0.788, 5.552, 19.591], [3.85, 9.224, 17.223], [4.758, 9.851, 19.4], [9.902, 9.97, 19.53], [1.159, 7.408, 17.896], [9.019, 8.741, 11.972], [2.417, 0.892, 19.794], [7.112, 7.234, 12.916], [3.082, 0.793, 18.391], [10.159, 7.857, 15.815], [4.01, 7.242, 15.786], [3.44, 1.363, 20.911], [0.105, 1.493, 13.276], [4.772, 8.575, 16.075], [4.294, 4.317, 21.328], [8.326, 8.927, 14.343], [3.189, 6.397, 19.127], [0.248, 3.734, 14.853], [0.87, 1.376, 15.652], [8.694, 1.033, 20.914], [9.686, 3.01, 19.239], [6.042, 5.257, 19.283], [8.804, 2.61, 18.13], [1.359, 3.275, 17.224], [0.478, 3.019, 16.097]]}, "structure_after_r2SCAN": {"cell_angstrom": [10.5, 10.5, 32.0], "elements": "O O Si O O Si O O O O Si Si O Si O O Si Si Si O Si O O O Si Si O O O O Si Si O O O O Si O O O O O Si O Si Si O Si O O O O Si O O O O O O O O Si O Si Si Si O O Si O O O O O Hf O O O O O O Hf Hf Hf Hf O Hf Hf O O O O O O O Hf O Hf O O O O O O Hf O Hf Hf O O Hf O Hf O O O O O Hf Hf Hf O O Hf O O O Hf O O O Hf Hf O O Hf O O O O Hf Hf O O O P O O P O O P O P P O P O P O P O O O O O O P O O O O O O P O O O O O O O O P O P", "tags": "100111001101111001110010100101000110100000010100001100010110011111110101211221212111122111112222212112211222112221221111111122221112212212112222111111111111111111111111111111111111111111", "positions_angstrom": [[10.143, 5.489, 10.671], [4.109, 6.675, 7.291], [1.584, 4.051, 7.814], [2.517, 0.238, 14.112], [7.485, 5.181, 10.947], [1.248, 5.67, 10.421], [2.352, 7.379, 5.538], [8.678, 5.124, 7.431], [3.678, 1.698, 10.135], [8.684, 3.523, 9.48], [1.629, 8.667, 6.258], [8.928, 4.401, 10.816], [2.585, 8.113, 13.806], [1.53, 8.704, 9.448], [6.82, 9.724, 12.336], [1.655, 8.47, 7.884], [7.398, 9.168, 8.347], [3.488, 9.446, 13.674], [9.29, 9.774, 10.675], [3.85, 3.454, 12.196], [3.836, 0.393, 6.116], [2.869, 3.189, 7.346], [3.705, 5.665, 13.707], [0.127, 3.354, 7.65], [3.638, 5.061, 12.166], [7.943, 5.652, 6.067], [7.91, 9.407, 5.247], [1.592, 7.239, 10.116], [6.96, 10.434, 7.427], [2.733, 9.75, 9.745], [5.672, 6.67, 7.711], [6.789, 10.482, 5.806], [5.194, 10.15, 5.566], [0.132, 9.353, 9.935], [4.154, 9.66, 12.258], [5.534, 3.272, 6.472], [2.958, 6.74, 14.602], [0.074, 8.82, 5.77], [6.182, 8.06, 8.406], [6.534, 6.389, 6.379], [7.602, 4.289, 5.195], [2.514, 9.981, 5.864], [3.943, 3.288, 6.116], [5.277, 10.209, 10.007], [9.007, 8.393, 5.973], [5.485, 10.35, 11.611], [3.984, 0.674, 7.721], [2.973, 6.073, 6.285], [8.116, 2.613, 7.098], [3.692, 1.853, 5.362], [0.777, 2.191, 10.221], [1.794, 4.624, 9.334], [9.042, 3.619, 7.945], [3.614, 4.779, 5.462], [7.008, 1.477, 5.162], [4.82, 5.651, 11.191], [8.846, 6.849, 5.42], [2.128, 5.424, 11.763], [9.336, 3.254, 11.9], [8.65, 8.45, 7.571], [5.913, 5.393, 8.679], [3.874, 0.316, 9.313], [9.326, 0.704, 11.353], [10.311, 2.015, 11.351], [4.641, 2.504, 11.146], [6.01, 4.959, 10.265], [9.91, 6.071, 16.803], [5.689, 3.373, 10.287], [7.038, 2.917, 5.932], [7.968, 9.609, 9.777], [1.665, 5.462, 7.036], [5.47, 1.404, 12.027], [0.397, 6.44, 26.225], [9.128, 2.858, 22.477], [2.86, 4.845, 22.16], [8.037, 8.181, 24.216], [5.317, 1.186, 24.411], [1.588, 6.268, 15.382], [8.082, 2.93, 26.171], [3.946, 10.032, 22.539], [0.392, 2.94, 26.23], [5.818, 9.711, 20.22], [2.895, 8.218, 22.045], [0.084, 6.316, 21.005], [5.254, 6.568, 20.321], [0.39, 9.943, 26.232], [6.789, 4.681, 25.798], [7.883, 8.009, 21.979], [9.225, 10.089, 22.455], [4.325, 8.336, 20.595], [8.271, 1.589, 17.827], [6.801, 7.933, 20.206], [8.037, 4.679, 24.213], [8.082, 9.926, 26.177], [5.316, 4.686, 24.408], [1.539, 8.191, 25.802], [0.067, 1.188, 24.414], [2.582, 1.0, 22.144], [2.787, 8.197, 24.216], [1.213, 4.204, 21.351], [0.699, 1.403, 21.598], [8.037, 1.178, 24.218], [5.316, 8.189, 24.41], [6.967, 3.962, 20.106], [5.162, 2.905, 20.812], [0.065, 8.191, 24.416], [4.201, 2.937, 24.697], [6.788, 8.182, 25.801], [3.726, 2.866, 22.528], [6.664, 6.224, 21.915], [1.537, 1.191, 25.806], [8.086, 6.425, 26.171], [9.452, 2.935, 24.7], [6.54, 3.017, 22.393], [5.64, 2.934, 26.225], [2.833, 9.942, 26.176], [4.957, 1.112, 16.327], [4.767, 9.221, 14.708], [7.852, 4.606, 22.11], [0.122, 9.888, 20.917], [10.337, 3.002, 20.592], [1.171, 2.284, 19.149], [5.953, 8.388, 16.833], [7.649, 1.176, 22.167], [2.788, 4.689, 24.212], [2.838, 6.441, 26.166], [2.835, 2.944, 26.174], [9.454, 6.435, 24.699], [1.605, 6.558, 22.253], [6.062, 1.142, 20.838], [4.065, 6.55, 22.555], [9.45, 9.938, 24.703], [6.786, 1.181, 25.803], [6.793, 9.724, 22.101], [5.644, 6.435, 26.222], [4.205, 6.438, 24.694], [9.175, 6.386, 22.644], [0.066, 4.686, 24.414], [9.29, 4.814, 20.731], [1.48, 9.626, 22.33], [1.542, 4.688, 25.8], [4.2, 9.938, 24.701], [5.639, 9.934, 26.229], [2.788, 1.195, 24.219], [0.103, 10.117, 14.107], [6.382, 4.203, 18.664], [9.555, 8.096, 20.801], [9.301, 10.144, 16.344], [4.218, 10.892, 17.357], [7.498, 10.109, 19.057], [7.434, 3.906, 17.504], [9.602, 9.408, 15.13], [2.041, 10.507, 19.924], [1.056, 0.861, 14.032], [0.49, 6.906, 16.294], [1.569, 8.027, 20.076], [7.774, 8.574, 12.821], [5.276, 3.172, 18.658], [1.878, 7.044, 18.87], [9.347, 3.07, 16.145], [8.623, 0.568, 18.966], [0.952, 5.876, 19.206], [3.626, 9.446, 16.875], [4.798, 10.574, 18.74], [9.991, 10.432, 18.955], [1.352, 7.652, 17.489], [9.023, 8.687, 11.914], [2.319, 1.342, 19.228], [7.141, 7.306, 13.005], [2.857, 1.157, 17.786], [10.466, 8.092, 15.368], [3.939, 7.176, 15.87], [3.362, 1.905, 20.265], [0.817, 1.601, 12.735], [4.71, 8.505, 16.115], [4.299, 4.772, 20.755], [8.373, 9.114, 14.247], [3.33, 6.704, 18.835], [0.317, 3.957, 14.289], [0.831, 1.665, 15.332], [8.694, 1.431, 20.312], [9.605, 3.5, 18.678], [5.999, 5.661, 18.589], [8.785, 3.067, 17.539], [1.305, 3.694, 16.73], [0.503, 3.316, 15.574]]}, "run_times": ["melt and quench of 2 cells with the learned potential PET-MAD, 64 runs (186 atoms): 3,452 to 8,199 s each on 4 vCPUs (AMD EPYC, Intel Xeon).", "r²SCAN relaxation, 126 runs (186 atoms): 158 to 898 s each on 16 vCPUs (AMD EPYC, Intel Xeon).", "HSE06 single point, 4 runs (186 atoms): 742 to 1,096 s each on 16 vCPUs (AMD EPYC)."]}